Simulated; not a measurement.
{"formula": "Fe4RhAl5", "space_group": "Pmmm", "property": "orbital make-up of the electronic states", "method": {"name": "r²SCAN, with Löwdin's projections of the states", "program": "our DFT code", "known_error": "In our tests on 61 crystals, our DFT code and VASP agreed within 0.05 eV on a centre and 1 point on a share nine times in ten, but another choice of orbitals often changes a share by 10 to 60% of itself, and typically moves a centre by 0.1 eV, or by 0.3 for an early metal's d and 0.7 for a metal's p."}, "notes": ["Our DFT code projects the states on free atoms' orbitals, made orthogonal by Löwdin's method, and our own script averages over energy, so counts and shares are approximate.", "A shell's centre is the mean energy of the middle 80% of its filled states, over all its element's atoms, and its marks are the means around their 10% and 90% points. Its count includes its share of the bonds, so a formally empty shell has one too.", "Energies are from the Fermi level, and states are counted down to −12 eV, or −17 for Al 3p. A shell may have gaps between its marks, so its centre is a mean and needn't be a level. Weight in a distant band can pull a mark far out, and the centre too.", "Densities of states are of both spins, and are converged to about 5%, except beside narrow peaks and in dips. Those at the Fermi level are averaged over about 0.1 eV, so beside a steep edge they take in its tail.", "The rest of the states lies in shells that aren't named, such as most elements' outer s, or in no orbital, as between the atoms. Most metals' empty p shells aren't projected on, so their neighbours' counts and shares take in part of that weight.", "The remaining notes are on the crystal's structure and ground state.", "r²SCAN puts the magnetic metals Cr, Fe and Co too low in energy beside many of their compounds, so one that has been made can seem unstable, most of all where that element is among its competing phases.", "r²SCAN can give a metal moments that are too large, or that the real one lacks, and can choose the wrong order."], "structure": {"cell": {"a": 2.932, "b": 3.152, "c": 13.673}, "sites": [["Fe", "2q", 0, 0, 0.212], ["Fe", "2q", 0, 0, 0.3956], ["Rh", "1a", 0, 0, 0], ["Al", "1h", 0.5, 0.5, 0.5], ["Al", "2t", 0.5, 0.5, 0.1056], ["Al", "2t", 0.5, 0.5, 0.3022]], "relaxed_in": "r²SCAN", "starting_structure": "a calculated one from the Alexandria database"}, "values": {"filled_shells": {"Fe 3d": {"electrons_per_atom": 6.9, "centre_eV": -2.45, "lower_mark_eV": -4.5, "upper_mark_eV": -0.8}, "Rh 4d": {"electrons_per_atom": 8.5, "centre_eV": -3.24, "lower_mark_eV": -5.5, "upper_mark_eV": -1.4}, "Al 3p": {"electrons_per_atom": 2.3, "centre_eV": -4.25, "lower_mark_eV": -8.0, "upper_mark_eV": -1.3}}, "states_at_the_fermi_level_per_eV_per_atom": 0.3, "mean_states_per_eV_per_atom_in_ranges_from_the_fermi_level": {"−1.5 to 0 eV": 0.65, "−0.3 to 0 eV": 0.29, "0 to 0.3 eV": 0.29, "0 to 1.5 eV": 0.58}, "shares_at_the_fermi_level_percent": {"Fe 3d": 53, "Al 3p": 20, "Rh 4d": 15, "the rest": 12}, "states_at_the_fermi_level_per_eV_per_atom_of_its_element": {"Fe 3d": 0.4, "Rh 4d": 0.45, "Al 3p": 0.12}}, "ground_state": {"method": "r²SCAN", "program": "our DFT code", "energy_above_hull_meV_per_atom": 46, "magnetic_order": "antiferromagnetic"}, "notes_on_the_results": {"notes": ["Within 1.5 eV of the Fermi level the density of states, per eV and atom and averaged over about 0.1 eV, is highest (1.03) at the lower end of that range. Within 1.5 eV of the Fermi level it is lowest (0.27) at +0.15 eV.", "The remaining notes are on the crystal's structure and ground state.", "The crystal's relaxation began in space group P4/mmm with 10 atoms in the primitive cell, and didn't keep that symmetry."]}, "run_times": {"this_property": ["Our DFT code, r²SCAN single point with density of states (20 atoms, 198 k-points, 1,155-point k-mesh for the density of states, spin-polarised): 97 s on 16 vCPUs (AMD EPYC)."]}}